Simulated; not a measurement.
{"formula": "Cs2ZnGe3Te8", "space_group": "P2_12_12_1", "property": "formation and cohesive energy", "units": {"formation energy": "eV per atom", "cohesive energy": "eV per atom"}, "notes": ["The measured volume is a single paper's, mostly at room temperature, and other papers' can differ from it by 1 or 2%.", "These energies are for 0 K, without zero-point motion, and without spin–orbit coupling unless their method names it.", "The starting structure is a measured one from the Crystallography Open Database, with 56 atoms in the primitive cell.", "A method without structure_from relaxed the crystal itself. Its time sums all of its runs on this crystal, with any search of magnetic orders. A method with structure_from starts from that ground state, whose runs its time leaves out, and so does one with relaxed_again_from, which then relaxes the crystal by its own method. Runs on elements and free atoms, which many crystals share, are mostly left out too. Machines differ, so like runs' times can differ severalfold. K-points are counted before symmetry."], "caution": "Some of these results are doubtful; see the notes after them.", "calculated": {"the local density approximation": [{"method": "LDA", "program": "our DFT code", "notes": ["Its PAW files were made for PBE, and in tests two programs' LDA formation energies typically differed by 0.01 eV per atom, and by 0.02 in oxides."], "values": {"formation energy": -0.377}, "volume_above_measured_percent": -7.5, "vCPU_hours": 4.3, "longest_run": "Our DFT code, LDA relaxation (56 atoms, 12 k-points, 11 steps): 6.5 min on 16 vCPUs (Intel Xeon)"}], "GGAs": [{"method": "AM05", "program": "VASP 6.6.1", "values": {"formation energy": -0.387}, "volume_above_measured_percent": 6.8}, {"method": "BLYP", "program": "our DFT code", "caution": "Some of these results are doubtful; see the notes after them.", "values": {"formation energy": -0.471}, "volume_above_measured_percent": 37.7, "vCPU_hours": 6.3, "longest_run": "Our DFT code, BLYP single point with band energies (56 atoms, 8 k-points, bands at 48 k-points): 7.6 min on 16 vCPUs (Intel Xeon)"}, {"method": "PBE", "program": "VASP 6.6.1", "values": {"formation energy": -0.415}, "volume_above_measured_percent": 11.0}, {"method": "PBE", "program": "our DFT code", "values": {"formation energy": -0.416}, "volume_above_measured_percent": 11.1, "vCPU_hours": 3.1, "longest_run": "Our DFT code, PBE relaxation (56 atoms, 12 k-points, 11 steps): 2.5 min on 16 vCPUs (AMD EPYC)"}, {"method": "PBEsol", "program": "our DFT code", "values": {"formation energy": -0.376}, "volume_above_measured_percent": -2.8, "vCPU_hours": 4.1, "longest_run": "Our DFT code, PBEsol relaxation (56 atoms, 12 k-points, 11 steps): 5.6 min on 16 vCPUs (Intel Xeon)"}, {"method": "PBEsol", "program": "VASP 6.6.1", "values": {"formation energy": -0.374}, "volume_above_measured_percent": -2.6}, {"method": "revPBE", "program": "our DFT code", "caution": "Some of these results are doubtful; see the notes after them.", "values": {"formation energy": -0.453}, "volume_above_measured_percent": 35.1, "vCPU_hours": 5.6, "longest_run": "Our DFT code, revPBE single point with band energies (56 atoms, 8 k-points, bands at 48 k-points): 6.2 min on 16 vCPUs (Intel Xeon)"}, {"method": "RPBE", "program": "our DFT code", "caution": "Some of these results are doubtful; see the notes after them.", "values": {"formation energy": -0.451}, "volume_above_measured_percent": 35.4, "vCPU_hours": 7.0, "longest_run": "Our DFT code, RPBE single point with band energies (56 atoms, 8 k-points, bands at 48 k-points): 6.5 min on 16 vCPUs (Intel Xeon)"}], "GGAs with dispersion forces": [{"method": "BEEF-vdW", "program": "VASP 6.6.1", "values": {"formation energy": -0.435}, "volume_above_measured_percent": 13.9}, {"method": "optB86b-vdW", "program": "VASP 6.6.1", "values": {"formation energy": -0.4}, "volume_above_measured_percent": -0.2}, {"method": "optB88-vdW", "program": "VASP 6.6.1", "values": {"formation energy": -0.421}, "volume_above_measured_percent": 2.3}, {"method": "PBE+D3", "program": "our DFT code", "values": {"formation energy": -0.372}, "volume_above_measured_percent": -2.1, "vCPU_hours": 4.2, "longest_run": "Our DFT code, PBE+D3 relaxation (56 atoms, 12 k-points, 10 steps): 6.3 min on 16 vCPUs (Intel Xeon)"}, {"method": "rev-vdW-DF2", "program": "VASP 6.6.1", "values": {"formation energy": -0.392}, "volume_above_measured_percent": 0.5}, {"method": "revPBE+D3", "program": "our DFT code", "values": {"formation energy": -0.339}, "volume_above_measured_percent": -3.6, "vCPU_hours": 4.9, "longest_run": "Our DFT code, revPBE+D3 relaxation (56 atoms, 12 k-points, 10 steps): 5.7 min on 16 vCPUs (Intel Xeon)"}, {"method": "rVV10", "program": "VASP 6.6.1", "values": {"formation energy": -0.397}, "volume_above_measured_percent": 3.3}, {"method": "vdW-DF-cx", "program": "VASP 6.6.1", "values": {"formation energy": -0.385}, "volume_above_measured_percent": -2.3}, {"method": "vdW-DF2", "program": "VASP 6.6.1", "values": {"formation energy": -0.443}, "volume_above_measured_percent": 15.6}, {"method": "vdW-DF3-opt2", "program": "VASP 6.6.1", "values": {"formation energy": -0.388}, "volume_above_measured_percent": -0.9}], "meta-GGAs": [{"method": "LAK", "program": "VASP 6.6.1", "values": {"formation energy": -0.491}, "volume_above_measured_percent": 12.1}, {"method": "MS2", "program": "VASP 6.6.1", "values": {"formation energy": -0.426}, "volume_above_measured_percent": 3.6}, {"method": "revTPSS", "program": "VASP 6.6.1", "notes": ["In our tests this functional took one or more elements, which it isn't run on, to energies that seem too low by over 0.1 eV per atom. A compound could do the same."], "values": {"formation energy": -0.423}, "volume_above_measured_percent": 3.2}, {"method": "r²SCAN", "program": "our DFT code", "values": {"formation energy": -0.505, "cohesive energy": 2.84}, "volume_above_measured_percent": 6.7, "vCPU_hours": 5.2, "longest_run": "Our DFT code, r²SCAN relaxation (56 atoms, 12 k-points, 10 steps): 8.7 min on 16 vCPUs (Intel Xeon)"}, {"method": "r²SCAN", "program": "VASP 6.6.1", "values": {"formation energy": -0.505, "cohesive energy": 2.83}, "volume_above_measured_percent": 6.7}, {"method": "r²SCAN+D3", "program": "our DFT code", "values": {"formation energy": -0.486}, "volume_above_measured_percent": 1.5, "vCPU_hours": 5.6, "longest_run": "Our DFT code, r²SCAN+D3 single point (56 atoms, 6 k-points, spin-polarised): 6.4 min on 16 vCPUs (Intel Xeon)"}, {"method": "r²SCAN+D4", "program": "our DFT code", "values": {"formation energy": -0.485}, "volume_above_measured_percent": 4.6, "vCPU_hours": 4.8, "longest_run": "Our DFT code, r²SCAN+D4 relaxation (56 atoms, 12 k-points, 11 steps): 6.2 min on 16 vCPUs (Intel Xeon)"}, {"method": "r²SCAN+rVV10", "program": "our DFT code", "values": {"formation energy": -0.489, "cohesive energy": 3.02}, "volume_above_measured_percent": 0.7, "vCPU_hours": 5.2, "longest_run": "Our DFT code, r²SCAN+rVV10 single point with band energies (56 atoms, 12 k-points, bands at 40 k-points): 8.2 min on 16 vCPUs (Intel Xeon)"}, {"method": "SCAN", "program": "VASP 6.6.1", "values": {"formation energy": -0.454}, "volume_above_measured_percent": 4.0}, {"method": "r²SCAN+rVV10, corrected for spin–orbit coupling", "program": "our DFT code", "structure_from": "r²SCAN+rVV10", "spin_orbit_shift_from": {"formation energy": "r²SCAN+rVV10+SOC in our DFT code"}, "values": {"formation energy": -0.486}, "vCPU_hours": 2.1, "longest_run": "Our DFT code, r²SCAN+rVV10+SOC single point with band energies (56 atoms, 8 k-points, bands at 15 k-points): 8.0 min on 16 vCPUs (AMD EPYC)"}, {"method": "r²SCAN, corrected for spin–orbit coupling", "program": "our DFT code", "structure_from": "r²SCAN", "spin_orbit_shift_from": {"formation energy": "r²SCAN+SOC in our DFT code"}, "values": {"formation energy": -0.502}, "vCPU_hours": 3.2, "longest_run": "Our DFT code, r²SCAN+SOC single point with band energies (56 atoms, 8 k-points, bands at 15 k-points): 12 min on 16 vCPUs (Intel Xeon)"}], "hybrid functionals": [{"method": "B3LYP", "program": "our DFT code", "caution": "Some of these results are doubtful; see the notes after them.", "values": {"formation energy": -0.529}, "volume_above_measured_percent": 25.7, "vCPU_hours": 16, "longest_run": "Our DFT code, r²SCAN relaxation (56 atoms, 12 k-points, 10 steps): 8.7 min on 16 vCPUs (Intel Xeon)"}, {"method": "HSE06", "program": "our DFT code", "values": {"formation energy": -0.501}, "volume_above_measured_percent": 10.3, "vCPU_hours": 11, "longest_run": "Our DFT code, r²SCAN relaxation (56 atoms, 12 k-points, 10 steps): 8.7 min on 16 vCPUs (Intel Xeon)"}, {"method": "HSE06+D3", "program": "our DFT code", "values": {"formation energy": -0.467}, "volume_above_measured_percent": -5.4, "vCPU_hours": 11, "longest_run": "Our DFT code, r²SCAN+rVV10 relaxation (56 atoms, 32 k-points, 8 steps): 6.5 min on 16 vCPUs (Intel Xeon)"}, {"method": "HSEsol", "program": "our DFT code", "values": {"formation energy": -0.476}, "volume_above_measured_percent": 0.0, "vCPU_hours": 357, "longest_run": "Our DFT code, HSEsol single point with band energies, unfinished (56 atoms, 4 k-points, bands at 1 k-point): 10 h on 32 vCPUs (Intel Xeon)"}, {"method": "PBE0", "program": "our DFT code", "values": {"formation energy": -0.512}, "volume_above_measured_percent": 9.9, "vCPU_hours": 12, "longest_run": "Our DFT code, r²SCAN relaxation (56 atoms, 12 k-points, 10 steps): 8.7 min on 16 vCPUs (Intel Xeon)"}, {"method": "r²SCAN0", "program": "our DFT code", "values": {"formation energy": -0.563}, "volume_above_measured_percent": 6.7, "vCPU_hours": 12, "longest_run": "Our DFT code, r²SCAN relaxation (56 atoms, 12 k-points, 10 steps): 8.7 min on 16 vCPUs (Intel Xeon)"}, {"method": "r²SCANh", "program": "our DFT code", "values": {"formation energy": -0.531}, "volume_above_measured_percent": 6.7, "vCPU_hours": 12, "longest_run": "Our DFT code, r²SCAN relaxation (56 atoms, 12 k-points, 10 steps): 8.7 min on 16 vCPUs (Intel Xeon)"}, {"method": "HSE06, corrected for spin–orbit coupling", "program": "our DFT code", "structure_from": "HSE06", "spin_orbit_shift_from": {"formation energy": "r²SCAN+SOC in our DFT code"}, "values": {"formation energy": -0.497}, "vCPU_hours": 6.9, "longest_run": "Our DFT code, HSE06+SOC single point (56 atoms, 2 k-points): 10 min on 32 vCPUs (Intel Xeon)"}]}, "without_a_value": [{"methods": ["HSE06 in VASP"], "why": "It gave no result. The cell is over our size limit for HSE06 in VASP, which counts its volume, electrons and k-points."}, {"methods": ["r²SCAN in ABINIT"], "why": "It gave no result. Our own script stopped ABINIT's run of band energies, because its log had been silent for 30 minutes. But ABINIT logs only the first k-point of such a run, so it was probably still working. That is listed as an error, though the stop was ours."}, {"methods": ["r²SCAN-L in VASP"], "why": "It gave no result. It was stopped before it finished."}, {"methods": ["OFR2 in VASP"], "why": "Our set-up doesn't run it."}], "notes_on_the_results": {"notes_on_several_methods": [{"methods": ["BLYP", "revPBE", "RPBE", "B3LYP"], "note": "Its relaxation moved far from the starting structure, so its bonding may differ from the real crystal's."}]}}